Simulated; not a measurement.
{"formula": "RbF·2H2O", "space_group": "Pmc2_1", "property": "electric field gradients and quadrupole couplings", "method": {"name": "r²SCAN+rVV10", "program": "dft", "known_error": "In our tests on 74 crystals, 83 quadrupole couplings of various elements lay typically 10% from the measured ones, and within 25% four times in five, though small ones can be far off."}, "notes": ["The gradients are for atoms at rest. Vzz is the tensor's principal value of largest size. A coupling is the size of eQVzz/h, for the isotope's tabulated quadrupole moment Q (Stone, IAEA, INDC(NDS)-0833, 2021). A site's number counts its element's sites in the structure's order.", "Our tests had no ²H. Where water or a CH₃, NH₃ or NH₄ group turns, a measured coupling is an average, and can be far smaller.", "The remaining notes are on the crystal's structure and ground state.", "The gap in r²SCAN+rVV10 is typically 20 to 30% too narrow, by our tests."], "caution": "Some of these results are doubtful; see the notes after them.", "values": {"sites": {"Rb": {"Vzz_1e21_V_per_m2": -2.07, "asymmetry": 0.47, "Vzz_axis": "at 44° to its shortest bond (to O)", "isotope": "87Rb", "quadrupole_coupling_size_MHz": 6.69, "highest_NQR_line_MHz": 3.47}, "O1": {"Vzz_1e21_V_per_m2": -13.3, "asymmetry": 0.85, "isotope": "17O", "quadrupole_coupling_size_MHz": 8.25, "highest_NQR_line_MHz": 2.23}, "O2": {"Vzz_1e21_V_per_m2": -13.5, "asymmetry": 0.83, "isotope": "17O", "quadrupole_coupling_size_MHz": 8.38, "highest_NQR_line_MHz": 2.28}, "H1": {"Vzz_1e21_V_per_m2": 3.5, "asymmetry": 0.13, "isotope": "2H", "quadrupole_coupling_size_MHz": 0.242, "highest_NQR_line_MHz": 0.189}, "H2": {"Vzz_1e21_V_per_m2": 3.54, "asymmetry": 0.13, "isotope": "2H", "quadrupole_coupling_size_MHz": 0.245, "highest_NQR_line_MHz": 0.191}, "H3": {"Vzz_1e21_V_per_m2": 3.4, "asymmetry": 0.13, "isotope": "2H", "quadrupole_coupling_size_MHz": 0.235, "highest_NQR_line_MHz": 0.184}, "F": {"Vzz_1e21_V_per_m2": 1.28, "asymmetry": 0.57}}}, "structure": {"cell": {"a": 4.205, "b": 5.366, "c": 8.746}, "sites": [["Rb", "2a", 0, 0.111, 0], ["O", "2a", 0, 0.3164, 0.2979], ["O", "2b", 0.5, 0.2186, 0.6143], ["H", "2b", 0.5, 0.2934, 0.7163], ["H", "2b", 0.5, 0.3595, 0.5434], ["H", "4c", 0.1856, 0.4127, 0.3312], ["F", "2b", 0.5, 0.421, 0.8959]], "relaxed_in": "r²SCAN+rVV10", "starting_structure": "a guess, made by putting other elements into another crystal's structure, and relaxing or resizing it with learned potentials"}, "ground_state": {"method": "r²SCAN+rVV10", "program": "dft", "energy_above_hull_meV_per_atom": 3, "magnetic_order": "none"}, "notes_on_the_results": {"notes": ["Where the asymmetry is near 1, Vzz's sign and axis say little."]}, "run_times": {"this_property": ["r²SCAN+rVV10 single point with electric field gradients (16 atoms, 180 k-points): 21 s on 4 vCPUs (Intel Xeon)."]}}